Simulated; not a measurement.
{"reaction": "Te(OiPr)2 + NH3 → Te(NH2)(OiPr) + iPrOH", "what": "Exchange of OiPr in diisopropoxotellurium with NH3, in the gas", "ligands": {"OiPr": "isopropoxo", "NH2": "amido"}, "about": "Each species is calculated as one uncharged molecule in vacuum, in its lowest form found, whatever its form in a real solid, liquid or vapour. Molecules are chosen to fill series, and some have never been made.", "series": ["Exchange of OiPr in M(OiPr)2 with NH3, in the gas", "Exchange of X in TeX2 with NH3, in the gas"], "method": {"program": "The DFT code, in Gaussian basis sets, with all electrons and scalar relativity (X2C).", "structures": "Shapes, conformers and spins were searched with the learned potential OrbMol-v2. The lowest few of each spin were then relaxed in PBE0-D3(BJ), which also gave the harmonic vibrations. That used x2c-TZVPPall on C and H, and the energies' basis on other atoms.", "energies": "Single points on those structures, each with a search for lower electronic states, in x2c-TZVPPall (quadruple zeta from K on) with added diffuse functions, and with no counterpoise correction. Open shells are unrestricted, and so is a singlet where that lowers it. Each species has the spin that is lowest in ωB97M-V, which is the main method. ωB97M(2) is a double hybrid.", "CCSD(T)": "On restricted Hartree–Fock orbitals, in x2c-TZVPPall, plus MP2's change on going to x2c-QZVPPall with added diffuse functions. Hf to Hg instead have cc-pwCVTZ-PP and cc-pwCVQZ-PP, with core potentials. The valence is correlated, with any shells just under it, and the rest is frozen. It isn't extrapolated to a complete basis.", "thermal_terms": "An ideal gas at 1 bar, of rigid rotors with PBE0-D3(BJ)'s unscaled harmonic vibrations. The entropy of modes under about 100 cm⁻¹ is damped by Grimme's formula. Only one conformer counts, so entropies and free energies of floppy molecules are rough. All the methods share these terms, and the spin–orbit shift.", "charges_and_bond_orders": "Intrinsic charges and spin populations come from the DFT code's own form of intrinsic atomic orbitals, and bond orders are Wiberg–Mayer indices in similar orbitals.", "spin_orbit_coupling": "Its shift is that of self-consistent two-component PBE0, in a triple-zeta basis with spin–orbit core potentials on heavy atoms. A light degenerate radical has its first-order lowering instead, and a free F, Cl or Br atom has its hydride's shift plus that lowering (an atom's from the DFT code's built-in PBE atom)."}, "check_against_measurements": "This reaction counts as unchecked, as the check had too few cases like it. On 30 measured exchange enthalpies (nearly all the mean, per ligand, of replacing all of a centre's halides, methyls or hydrides with HF or water), ωB97M-V is off by a mean of 5 kJ/mol (11%), and passes the marks that were set beforehand.", "check_of_the_search": "Of 139 random reactions that were searched again, with 2.5 times the effort and other random starts, 0 of 263 species and 2 of 32 saddles came out over 4 kJ/mol lower. The largest fall in a barrier was 41 kJ/mol (13%). The reaction enthalpies moved by a mean of 0.1 kJ/mol (0.04%). That leaves out 1 whose repeat hadn't ended.", "products_less_reactants": {"enthalpy_at_298_K_kJ_per_mol": {"ωB97M-V": 11.4, "PBE0-D3(BJ)": 8.0, "r²SCAN-D4": 14.0, "ωB97M(2)": 15.4, "CCSD(T)": 14.5}, "agreement": "The 5 values agree on its sign. They span 7 kJ/mol, or 65% of ωB97M-V's.", "its_parts_kJ_per_mol": {"ωB97M-V electronic energy": 10.4, "spin–orbit shift": 0.7, "PBE0-D3(BJ) zero-point energy": 3.6, "heating to 298 K": -3.3}, "PBE0-D3(BJ)_entropy_at_298_K_J_per_mol_K": 42, "ωB97M-V_Gibbs_energy_at_1_bar_kJ_per_mol": {"298 K": -1, "500 K": -11, "700 K": -21}, "D3(BJ)_dispersion's_part_of_PBE0's_value_kJ_per_mol": 7.8}, "barrier": {"path": "One step, in the reactant's spin, in which one molecule of the co-reactant binds to the centre, and passes a hydrogen to the leaving ligand's donor atom. No other mechanism was searched, and one may be faster. Any complex of the two reactants isn't calculated here. Where a Lewis acid meets a base such as NH3 or H2O, the barrier from their complex can be higher by 100 kJ/mol or more.", "search": "It's the lowest found in 40 tries with the learned potential OrbMol-v2, refined in PBE0-D3(BJ). Only the potential's own saddle, which lies close by, was followed downhill to both sides.", "check_against_measurements": "This kind of step is unchecked, as the check had no such case. A check on 9 measured activation energies (of β-hydride elimination from alkyls of B, Al and Ga, and of the decay of SiH4, Si2H6 and GeH4) missed its marks, as only 5 gave a saddle in PBE0. With ωB97M-V added for such saddles, 9 of the same cases give one, and ωB97M-V is off by a mean of 10 kJ/mol (6.3%), and most on Si2H6, whose saddle lies under its products. Its changes between like molecules are 83% off, and too few are clear for a verdict.", "from_the_separate_reactants_to_the_saddle_without_tunnelling": {"enthalpy_at_298_K_kJ_per_mol": {"ωB97M-V": 80.2, "PBE0-D3(BJ)": 67.4, "r²SCAN-D4": 64.7, "ωB97M(2)": 84.5, "CCSD(T)": 81.9}, "agreement": "The 5 values agree on its sign. They span 20 kJ/mol, or 25% of ωB97M-V's.", "its_parts_kJ_per_mol": {"ωB97M-V electronic energy": 83.8, "spin–orbit shift": -0.6, "PBE0-D3(BJ) zero-point energy": 2.2, "heating to 298 K": -5.2}, "PBE0-D3(BJ)_entropy_at_298_K_J_per_mol_K": -155, "ωB97M-V_Gibbs_energy_at_1_bar_kJ_per_mol": {"298 K": 126, "500 K": 158, "700 K": 190}, "D3(BJ)_dispersion's_part_of_PBE0's_value_kJ_per_mol": -11.1}, "saddle_in_PBE0-D3(BJ)": {"imaginary_wavenumber_cm⁻¹": 213, "breaking": [{"bond": "N–H", "length_Å": 1.504, "order": 0.28}, {"bond": "Te–O", "length_Å": 2.218, "order": 0.41}], "forming": [{"bond": "O–H", "length_Å": 1.056, "order": 0.57}, {"bond": "Te–N", "length_Å": 2.218, "order": 0.62}], "moving_hydrogen's_intrinsic_charge_e": 0.36, "centre's_intrinsic_charge_e": 0.76, "atoms_Å": "Te 0.000 0.000 0.000; C -1.396 3.046 -2.649; C -1.408 1.652 -2.052; C -2.823 1.147 -1.838; O -0.698 1.705 -0.827; H -1.927 3.065 -3.604; H -1.882 3.747 -1.968; H -0.374 3.388 -2.817; H -0.892 0.972 -2.745; H -2.813 0.145 -1.404; H -3.370 1.102 -2.783; H -3.358 1.814 -1.158; C 2.796 1.525 -3.183; C 2.180 1.509 -1.802; C 3.195 1.658 -0.690; O 1.439 0.286 -1.663; H 2.028 1.396 -3.946; H 3.303 2.475 -3.357; H 3.530 0.722 -3.290; H 1.430 2.298 -1.718; H 3.704 2.619 -0.776; H 3.949 0.868 -0.740; H 2.707 1.620 0.286; N 1.666 -1.463 -0.061; H 1.941 -0.516 -1.195; H 2.206 -1.456 0.794; H 1.353 -2.408 -0.241"}}, "rates": {"method": "Transition-state theory for this one path, with no tunnelling or recrossing, for a free precursor molecule in 100 Pa of the co-reactant. It's capped where the step or its reverse would outrun the collisions of hard spheres 5 Å across. Where the two bind by over about 90 kJ/mol, most of the precursor can be held as their complex, and reacts more slowly than this. It's the forward rate alone, in the high-pressure limit, so a small molecule at a reactor's pressure can be far slower, and a surface far faster. The rates aren't checked against measurements, and an error of 10 kJ/mol changes one 8-fold at 300 °C. The methods share their entropies, whose error can be tenfold too, and isn't in the spread.", "200 °C": {"log10_of_the_rate_per_s": {"ωB97M-V": -7.0, "PBE0-D3(BJ)": -5.6, "r²SCAN-D4": -5.3, "ωB97M(2)": -7.5, "CCSD(T)": -7.2}, "spread_across_methods_in_powers_of_ten": 2.2, "in_ωB97M-V": {"set_by": "the saddle", "ΔH_kJ_per_mol": 80, "log10_of_the_prefactor_of_exp(−ΔH/RT)_per_s": 1.9}}, "300 °C": {"log10_of_the_rate_per_s": {"ωB97M-V": -5.4, "PBE0-D3(BJ)": -4.2, "r²SCAN-D4": -4.0, "ωB97M(2)": -5.8, "CCSD(T)": -5.6}, "spread_across_methods_in_powers_of_ten": 1.8, "in_ωB97M-V": {"set_by": "the saddle", "ΔH_kJ_per_mol": 81, "log10_of_the_prefactor_of_exp(−ΔH/RT)_per_s": 2.0}}, "400 °C": {"log10_of_the_rate_per_s": {"ωB97M-V": -4.3, "PBE0-D3(BJ)": -3.3, "r²SCAN-D4": -3.1, "ωB97M(2)": -4.6, "CCSD(T)": -4.4}, "spread_across_methods_in_powers_of_ten": 1.5, "in_ωB97M-V": {"set_by": "the saddle", "ΔH_kJ_per_mol": 82, "log10_of_the_prefactor_of_exp(−ΔH/RT)_per_s": 2.1}}}, "species": [{"species": "Te(OiPr)2", "name": "diisopropoxotellurium", "formula": "C6H14O2Te", "spin": "singlet", "starts_relaxed": {"by the learned potential": 32, "by DFT, until clearly higher": 3}, "in_PBE0-D3(BJ)": {"bonds_to_the_centre": [{"ligand": "OiPr", "count": 2, "distances_Å": {"Te–O": 1.943}, "bond_order": 0.82, "relaxed_force_constant_N_per_m": 323, "ligand's_intrinsic_charge_e": -0.41}], "angles_degrees": {"O–Te–O": [101]}, "centre's_charge_e": {"intrinsic": 0.83, "Bader": 1.12}, "dipole_moment_D": 0.17, "highest_filled_level_eV": -5.97, "orbital_gap_eV": 4.7, "zero_point_energy_kJ_per_mol": 514.9, "entropy_at_298_K_J_per_mol_K": 461, "strongest_harmonic_infrared_bands_[cm⁻¹,km/mol]": [[855, 78], [968, 136], [1140, 177], [3131, 88], [3137, 66]], "atoms_Å": "Te 0.000 0.000 0.000; C -1.264 0.317 -3.295; C -0.288 1.259 -2.622; C -0.338 2.656 -3.199; O -0.590 1.386 -1.226; H -2.284 0.694 -3.189; H -1.035 0.228 -4.359; H -1.219 -0.676 -2.847; H 0.728 0.857 -2.727; H -1.339 3.077 -3.081; H 0.372 3.309 -2.691; H -0.095 2.636 -4.263; C -3.266 -2.517 0.631; C -2.634 -1.146 0.539; C -3.539 -0.133 -0.129; O -1.421 -1.309 -0.207; H -4.191 -2.471 1.209; H -2.589 -3.223 1.113; H -3.501 -2.891 -0.367; H -2.383 -0.793 1.548; H -4.465 -0.018 0.438; H -3.051 0.840 -0.196; H -3.789 -0.462 -1.139"}}, {"species": "NH3", "name": "ammonia", "formula": "H3N", "smiles": "N", "spin": "singlet"}, {"species": "Te(NH2)(OiPr)", "name": "amido(isopropoxo)tellurium", "formula": "C3H9NOTe", "spin": "singlet", "starts_relaxed": {"by the learned potential": 32, "by DFT, until clearly higher": 3}, "in_PBE0-D3(BJ)": {"bonds_to_the_centre": [{"ligand": "NH2", "count": 1, "distances_Å": {"Te–N": 1.983}, "bond_order": 0.98, "relaxed_force_constant_N_per_m": 271, "ligand's_intrinsic_charge_e": -0.28}, {"ligand": "OiPr", "count": 1, "distances_Å": {"Te–O": 1.961}, "bond_order": 0.77, "relaxed_force_constant_N_per_m": 303, "ligand's_intrinsic_charge_e": -0.45}], "angles_degrees": {"N–Te–O": [102]}, "centre's_charge_e": {"intrinsic": 0.73, "Bader": 1.02}, "dipole_moment_D": 1.54, "highest_filled_level_eV": -6.0, "orbital_gap_eV": 5.09, "zero_point_energy_kJ_per_mol": 325.2, "entropy_at_298_K_J_per_mol_K": 391, "strongest_harmonic_infrared_bands_[cm⁻¹,km/mol]": [[483, 188], [641, 35], [975, 81], [1146, 90], [3134, 59]], "atoms_Å": "Te 0.000 0.000 0.000; N 0.840 -0.179 1.787; H 0.330 -0.747 2.446; H 1.156 0.681 2.210; C -1.718 2.954 -0.862; C -1.684 2.339 0.521; C -2.892 2.719 1.350; O -1.678 0.914 0.443; H -1.728 4.044 -0.803; H -0.839 2.656 -1.438; H -2.613 2.625 -1.396; H -0.776 2.676 1.040; H -3.805 2.375 0.862; H -2.949 3.803 1.469; H -2.838 2.261 2.338"}}, {"species": "iPrOH", "name": "isopropanol", "formula": "C3H8O", "smiles": "CC(C)O", "spin": "singlet"}], "run_times": ["search over shapes, conformers and spins, with the learned potential OrbMol-v2, 4 runs (4 to 23 atoms): 11 to 147 s each on 4 vCPUs (AMD EPYC).", "PBE0-D3(BJ) relaxations and vibrations, in the DFT code, 2 runs (15 to 23 atoms): 146 to 471 s each on 8 vCPUs (AMD EPYC).", "single points in four functionals, with PBE0's charges and bond orders, in the DFT code, 2 runs (15 to 23 atoms): 107 to 310 s each on 8 vCPUs (AMD EPYC).", "PBE0-D3(BJ) relaxations and vibrations, in the DFT code, 2 runs (4 to 12 atoms): 7 to 21 s each on 4 vCPUs (AMD EPYC).", "single points in four functionals, with PBE0's charges and bond orders, in the DFT code, 2 runs (4 to 12 atoms): 15 to 40 s each on 4 vCPUs (AMD EPYC).", "PBE0 single points without and with spin–orbit coupling, in the DFT code, 2 runs (23 to 27 atoms): 25 to 30 s each on 8 vCPUs (AMD EPYC).", "CCSD(T) in a triple-zeta basis, and MP2 in a quadruple-zeta one, in the DFT code, 2 runs (23 to 27 atoms): 27 to 37 s each on one H200.", "PBE0 single points without and with spin–orbit coupling, in the DFT code, 3 runs (4 to 15 atoms): 3 to 16 s each on 4 vCPUs (AMD EPYC).", "CCSD(T) in a triple-zeta basis, and MP2 in a quadruple-zeta one, in the DFT code (4 atoms): 3 s on 4 vCPUs (AMD EPYC).", "CCSD(T) in a triple-zeta basis, and MP2 in a quadruple-zeta one, in the DFT code (15 atoms): 128 s on 16 vCPUs (AMD EPYC).", "CCSD(T) in a triple-zeta basis, and MP2 in a quadruple-zeta one, in the DFT code (12 atoms): 17 s on 8 vCPUs (AMD EPYC).", "search for the saddle point, with the learned potential OrbMol-v2 (27 atoms): 533 s on 4 vCPUs (AMD EPYC).", "PBE0-D3(BJ) saddle search and vibrations, in the DFT code (27 atoms): 243 s on 16 vCPUs (Intel Xeon).", "single points in four functionals, with PBE0's charges and bond orders, in the DFT code (27 atoms): 287 s on 16 vCPUs (AMD EPYC)."]}